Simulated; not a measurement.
{"formula": "Sr2HfCl8", "space_group": "C2/m", "property": "refractive index and optical absorption", "method": {"name": "r²SCAN+rVV10 by independent particles, moved to HSE06's gap, without excitons, local fields, phonons or spin–orbit coupling", "program": "dft", "known_error": "In our tests on 54 crystals with direct gaps over 1.2 eV, it missed the refractive index measured below the gap by 3% on average, while Abbe numbers were about a quarter too high, and absorption near the edge was often only half the measured."}, "notes": ["The onsets rest on HSE06's gap, which is too narrow in such halides, and leave out excitons, which lower a real edge and so take back part of that error. In our tests on five, that gap lay from 1.5 eV under the measured edge of absorption to 0.3 above it.", "Coordinates of k are in the reciprocal axes of the conventional cell.", "The remaining notes are on the crystal's structure and ground state.", "The gap of a halide in r²SCAN+rVV10 is typically 25 to 35% too narrow, by our tests."], "values": {"refractive_index_at_long_wavelengths": 1.76, "electronic_permittivity": 3.1, "refractive_index_at_589_nm": 1.79, "refractive_index_at_589_nm_by_polarisation": {"along b": 1.77, "at 13° from c": 1.79, "at 24° from a": 1.82}, "birefringence_at_long_wavelengths": 0.043, "birefringence_at_589_nm": 0.046, "abbe_number": 34, "onset_of_direct_absorption_at_1_per_μm_eV": 5.3, "onset_above_band_gap_eV": 0.19, "onset_of_direct_absorption_at_10_per_μm_eV": 5.44, "direct_absorption_at_589_nm_per_μm": 0, "efficiency_of_an_ideal_solar_cell_0.5_μm_thick_by_direct_absorption_percent": 0.0}, "structure": {"cell": {"a": 11.873, "b": 9.244, "c": 5.817, "beta": 101.15}, "sites": [["Sr", "4i", 0.3477, 0, 0.1678], ["Hf", "2a", 0, 0, 0], ["Cl", "4i", 0.1369, 0, 0.3648], ["Cl", "4i", 0.4059, 0, 0.7025], ["Cl", "8j", 0.1206, 0.1824, 0.8564]], "relaxed_in": "r²SCAN+rVV10", "starting_structure": "a calculated one from the Alexandria database"}, "ground_state": {"method": "r²SCAN+rVV10", "program": "dft", "energy_above_hull_meV_per_atom": 41, "magnetic_order": "none"}, "notes_on_the_results": {"notes": ["Every transition is moved up by 0.94 eV, which makes the least direct gap 5.15 eV, as in HSE06. The band gap in HSE06 is 5.11 eV, and without phonons nothing is absorbed between the two.", "The transition across r²SCAN+rVV10's least direct gap, at the zone-boundary point k = (1, 0, −0.5), is forbidden or nearly so: its Kane energy 2|p|²/m is under 0.01 eV. The first transition at that point whose mean Kane energy is 1 eV or more lies 0.85 eV higher.", "Some polarisation reaches 1 per μm at 5.26 eV, and at 5.38 eV all of them do, a spread of 0.12 eV. The first polarisation lies along b and the last at 38° from c, 90° apart.", "Up to 12 eV, the mean ε₂, smoothed by 0.1 eV, has peaks of 2.7 at 6.7 eV and 4.9 at 9.8 eV."]}, "run_times": {"this_property": ["HSE06 single point with band energies (11 atoms, 18 k-points, bands at 6 k-points): 24 s on 16 vCPUs (Intel Xeon).", "r²SCAN+rVV10 single point with independent-particle optics (11 atoms, 60 k-points, 122 bands, k·p interpolation between the k-points): 2.1 min on 4 vCPUs (Intel Xeon).", "r²SCAN+rVV10 single point with independent-particle optics (11 atoms, 60 k-points, 1 k-point for the optics, 43 empty bands): 56 s on 4 vCPUs (Intel Xeon).", "Together these used 19 vCPU-minutes."]}}